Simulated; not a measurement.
{"formula": "Sc2Se3", "space_group": "R-3c", "property": "spin–orbit splittings at the band edges", "method": {"name": "r²SCAN with spin–orbit coupling", "program": "dft", "known_error": "In our tests on 11 semiconductors with no atom heavier than tellurium, r²SCAN's split-off energies were typically 5% under the measured ones (in Carrier and Wei, arXiv:cond-mat/0403409), while its gaps are usually too narrow, and its spin splittings have had only one test against measurement (Sakano et al., arXiv:1205.3005)."}, "notes": ["The bands, and so the gap, were made self-consistent with spin–orbit coupling, with no atom moved.", "The crystal has an inversion, which with time reversal keeps every level twofold, so no band's spins are split.", "Coordinates of k are in the reciprocal axes of the conventional cell.", "The remaining notes are on the crystal's structure and ground state.", "The gap in r²SCAN is typically 20 to 30% too narrow, by our tests."], "caution": "The crystal's structure or ground state is in some doubt; see the notes after the results.", "values": {"r²SCAN_gap_without_the_coupling_eV": 1.45, "r²SCAN_gap_with_the_coupling_eV": 1.33, "valence_top_at": "Γ", "conduction_bottom_at": "near k = (0.31, 0.31, 0)", "valence_split_off_energy_eV": 0.42, "valence_spin_splitting_meV": 0, "valence_spin_splitting_coefficient_α_eV_Å": 0, "conduction_spin_splitting_meV": 0, "conduction_spin_splitting_coefficient_α_eV_Å": 0}, "measured": ["Measured on Sc2Se3 (Fddd): band gap 2.13 eV."], "structure": {"cell": {"a": 6.745, "c": 18.49}, "sites": [["Sc", "12c", 0, 0, 0.1561], ["Se", "18e", 0.3129, 0, 0.25]], "relaxed_in": "r²SCAN", "starting_structure": "a calculated one from the Alexandria database"}, "ground_state": {"method": "r²SCAN", "program": "dft", "energy_above_hull_meV_per_atom": 46, "magnetic_order": "none"}, "notes_on_the_results": {"notes": ["Without the coupling, the valence edge at Γ has three levels within 94 meV. With it, the second pair of levels there lies 69 meV lower than the first, and the third 466 meV lower. That fits one threefold level which the crystal field has split, with a split-off energy of 425 meV, though the levels' orbitals weren't examined.", "Without the coupling, the conduction edge isn't a threefold level that lies clear of the other bands, so it gets no split-off energy.", "The remaining notes are on the crystal's structure and ground state.", "The crystal lies 46 meV per atom above another structure of this formula, one from the Materials Project in space group Fddd."]}, "run_times": {"this_property": ["r²SCAN+SOC single point with band energies (10 atoms, 50 k-points, with a search for the band edges over many further k-points): 6 s on 16 vCPUs (AMD EPYC)."]}}